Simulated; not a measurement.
{"formula": "CeNi12B6", "space_group": "Cmc2_1", "property": "altermagnetism and spin splitting", "method": {"name": "r²SCAN", "program": "dft", "known_error": "Its classing of a given order agreed with a second analysis for all 137 antiferromagnets in our tests, so it is as sure as the calculated order and structure."}, "notes": ["In the calculated order, spins are opposed in half of the Ce–Ce pairs at 6.01 Å and in 3/4 at 7.33 Å. The real crystal's pattern can be another.", "The remaining notes are on the crystal's structure and ground state.", "r²SCAN leaves the 4f electron of trivalent Ce at the Fermi level, which can make an insulator a metal. A partly filled 4f shell has several states in r²SCAN, and a calculation can end in one that is up to 0.1 eV per atom above the lowest.", "r²SCAN can give a metal moments that are too large, or that the real one lacks, and can choose the wrong order."], "caution": "Some of these results are doubtful; see the notes after them.", "values": {"is_altermagnet": false, "largest_spin_moment_within_a_sphere_μB": 0.85, "best_other_order_less_best_altermagnet_meV_per_magnetic_atom": -1.9}, "structure": {"cell": {"a": 9.518, "b": 7.331, "c": 10.961}, "sites": [["Ce", "4a", 0, 0.1682, 0.0009], ["Ni", "4a", 0, 0.2227, 0.3997], ["Ni", "4a", 0, 0.4313, 0.5828], ["Ni", "8b", 0.1318, 0.342, 0.2241], ["Ni", "8b", 0.1337, 0.0132, 0.243], ["Ni", "8b", 0.1323, 0.3279, 0.7641], ["Ni", "8b", 0.1816, 0.1882, 0.562], ["Ni", "8b", 0.1911, 0.4649, 0.4318], ["B", "4a", 0, 0.1634, 0.6662], ["B", "4a", 0, 0.5133, 0.8392], ["B", "8b", 0.2059, 0.1916, 0.3773], ["B", "8b", 0.2138, 0.4627, 0.613]], "relaxed_in": "r²SCAN", "starting_structure": "a measured one from the Crystallography Open Database"}, "ground_state": {"method": "r²SCAN", "program": "dft", "energy_above_hull_meV_per_atom": 0, "magnetic_order": "antiferromagnetic", "kind_of_order_is_decided_in_this_method": false}, "notes_on_the_results": {"notes": ["It isn't an altermagnet, since a translation takes one spin's atoms to the other's, which makes the two spins' bands the same at every k-point. Of the orders that were searched, the best altermagnet lies within 4 meV per Ce of it, which is too close to rank. That compares the best order of each sort on the structure and k-points of the search's rougher runs, and so leaves out what each gains by relaxing.", "The remaining notes are on the crystal's structure and ground state.", "The magnetic order is undecided, since the lowest states are too close to rank with confidence."]}}